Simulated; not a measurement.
{"formula": "PtIn6Ga2O8", "space_group": "Fm-3m", "property": "Seebeck coefficient against doping and temperature", "of": {"carriers": "holes"}, "method": {"name": "Boltzmann equation at a constant relaxation time, on r²SCAN's bands with spin–orbit coupling", "program": "The DFT code and BoltzTraP2 26.3.1", "known_error": "In our tests on 18 doped crystals with gaps under 1 eV in r²SCAN, it missed 76 measured coefficients by 24 μV/K in the median, and nine in ten by under 100."}, "notes": ["BoltzTraP2 interpolated the bands from 40 k-points that symmetry leaves distinct, and misses further points near the edges by about 1 meV.", "Each mass is that of one parabolic band with as many holes and the same conductivity or Seebeck coefficient. Those are of the holes alone, and count the undoped crystal's own among them.", "While one sign of carrier conducts, the coefficient depends on how the relaxation time changes with energy, and not on its length. The second set of values has scattering in proportion to the density of states, which in doped crystals missed measurements by more, nearly always falling short, and sometimes had the wrong sign.", "Doping only moves the Fermi level in the static crystal's bands, which is crude at 10²¹ per cm³. Phonon drag and polarons are left out, and whether the crystal can be so doped or so heated isn't calculated.", "The remaining notes are on the crystal's structure and ground state.", "The gap of an oxide of Zn, Cd, In or tetravalent Sn in r²SCAN is often half the real one.", "With spin–orbit coupling a gap in r²SCAN is usually too narrow, so it needn't be nearer the real one than the gap without."], "caution": "Some of these results are doubtful; see the notes after them.", "values": {"net_doping_per_cm3": [1e+18, 1e+19, 1e+20, 1e+21], "seebeck_coefficient_microvolt_per_K": {"300 K": [786, 587, 389, 189], "600 K": [779, 614, 415, 212], "900 K": [-381, 450, 426, 225]}, "seebeck_coefficient_with_scattering_by_density_of_states_microvolt_per_K": {"300 K": [799, 601, 404, 218], "600 K": [-684, 551, 455, 255], "900 K": [-438, -576, 168, 271]}, "conductivity_over_relaxation_time_1e18_per_ohm_m_s": {"300 K": [0.0049, 0.049, 0.48, 4.6], "600 K": [0.0041, 0.04, 0.4, 3.9], "900 K": [0.047, 0.04, 0.35, 3.3]}, "undoped_seebeck_coefficient_microvolt_per_K": {"600 K": -624, "900 K": -410}, "undoped_seebeck_coefficient_with_scattering_by_density_of_states_microvolt_per_K": {"600 K": -605, "900 K": -373}, "undoped_conductivity_over_relaxation_time_1e18_per_ohm_m_s": {"600 K": 0.0037, "900 K": 0.094}, "undoped_carriers_of_each_sign_per_cm3": {"600 K": 2.1e+16, "900 K": 5.8e+17}, "fermi_level_below_the_valence_band_top_eV": {"300 K": [-0.18, -0.13, -0.06, 0.0], "600 K": [-0.41, -0.29, -0.17, -0.04], "900 K": [-0.62, -0.46, -0.28, -0.09]}, "conductivity_mass_in_electron_masses": {"300 K": [5.8, 5.8, 5.8, 6.1], "600 K": [7.0, 7.0, 7.0, 7.2], "900 K": [8.1, 8.1, 8.1, 8.4]}, "seebeck_mass_in_electron_masses": {"300 K": [9.6, 9.6, 9.5, 8.7], "600 K": [5.9, 5.9, 5.8, 5.3], "900 K": [4.4, 4.4, 4.3, 4.0]}, "highest_power_factor_over_relaxation_time_1e10_W_per_m_K2_s": {"300 K": 16, "600 K": 17, "900 K": 17}, "doping_at_that_power_factor_per_cm3": {"300 K": 1e+21, "600 K": 1e+21, "900 K": 1e+21}, "seebeck_coefficient_at_that_power_factor_microvolt_per_K": {"300 K": 189, "600 K": 212, "900 K": 225}, "gap_of_these_bands_eV": 0.88}, "structure": {"cell": {"a": 10.03}, "sites": [["Pt", "4a", 0, 0, 0], ["In", "24e", 0.2537, 0, 0], ["Ga", "8c", 0.25, 0.25, 0.25], ["O", "32f", 0.3587, 0.3587, 0.3587]], "relaxed_in": "r²SCAN", "starting_structure": "a calculated one from the Materials Project"}, "ground_state": {"method": "r²SCAN", "program": "dft", "energy_above_hull_meV_per_atom": 0, "magnetic_order": "none"}, "notes_on_the_results": {"notes": ["The undoped crystal's own electrons and holes change the coefficient by 10 μV/K or more up to 10¹⁸ per cm³ at 600 K and up to 10¹⁹ at 900 K, and the second set's often at heavier doping and lower temperature too. Those values, of which some even have their sign reversed, hang on the gap, and on giving electrons and holes the same relaxation time. r²SCAN usually makes a gap too narrow. HSE06 gives these bands a gap of 1.47 eV.", "The holes are so heavy that they may hop rather than move in bands, which the calculation assumes.", "The bands have a gap of 0.88 eV, against a gap of 0.99 eV without spin–orbit coupling.", "Within 0.3 eV of their top, the valence bands have maxima at L (4 valleys) and at Γ (one valley, 0.03 eV lower). Valleys with a barrier of under 15 meV between them count as one.", "The undoped values hang on the gap, and the coefficient above all on the assumption that electrons and holes have the same relaxation time. At 600 K they hold only for a perfect crystal, since a real one's defects can outnumber so few carriers. At 600 K the coefficient can be tens of μV/K off, since the sums count no state over 18 kT from the Fermi level. At 300 K the gap is too wide for the sums to give them.", "The highest power factor is sought among the dopings of 10¹⁷ to 10²¹ per cm³ that give the coefficient the carriers' own sign, and leave the Fermi level within 0.5 eV of the gap. At 300, 600 and 900 K it is still rising at one of those limits."]}, "run_times": {"this_property": ["r²SCAN+SOC single point with band energies, 4 runs (17 atoms, 4×4×4 k-mesh): from 9 s (bands at 2 k-points) to 22 s (bands at 52 k-points) on 16 vCPUs (AMD EPYC), summing to 58 s.", "BoltzTraP2, band interpolation and Boltzmann transport (17 atoms, 4 bands, 40 irreducible k-points): 5 s on 4 vCPUs (AMD EPYC).", "BoltzTraP2, band interpolation and search for valleys (17 atoms, 4 bands, 40 irreducible k-points): 5 s on 4 vCPUs (AMD EPYC).", "Together these used 16 vCPU-minutes."]}}